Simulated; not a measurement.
{"formula": "La2Al3Ge", "space_group": "P-6m2", "property": "Bader charges", "method": {"name": "r²SCAN, with Bader's analysis of the density", "program": "our DFT code", "known_error": "In our tests on over 100 crystals, our DFT code's and VASP's mean charges of an element differed by 0.01 e in the median, and by about 0.3 e at most, in perchlorates, where our DFT code's match a calculation with all the electrons."}, "notes": ["A Bader charge is not an oxidation state: in a salt it's usually smaller, and in an alloy it also counts how the atoms share the space.", "Our own script averages the atoms' charges, and gives any maximum of the density on a bond between two like atoms of a non-metal or metalloid to those atoms.", "Electrons between the atoms, as in an electride, count as an atom's unless the density has a maximum there."], "caution": "Some of these results are doubtful; see the notes after them.", "structure": {"cell": {"a": 4.37, "c": 8.949}, "sites": [["La", "2g", 0, 0, 0.2505], ["Al", "1c", "1/3", "2/3", 0], ["Al", "1d", "1/3", "2/3", 0.5], ["Al", "1e", "2/3", "1/3", 0], ["Ge", "1f", "2/3", "1/3", 0.5]], "relaxed_in": "r²SCAN", "starting_structure": "a calculated one from the Materials Project"}, "values": {"mean_charges_e": {"La": 1.37, "Al": null, "Ge": -2.19}, "mean_basin_volumes_Å3": {"La": 24.7, "Al": 18.7, "Ge": 33.3}, "electrons_outside_the_atoms_per_formula_unit": null}, "ground_state": {"method": "r²SCAN", "program": "our DFT code", "energy_above_hull_meV_per_atom": 21, "magnetic_order": "none"}, "notes_on_the_results": {"notes": ["The density has maxima away from the nuclei, whose 1.54 electrons per formula unit belong to no atom.", "Some are so faint that a small change of the density could remove them. Al has +0.33 e with them and about −0.18 without, so its charge is not settled.", "The basins leave out 6% of the cell, where the density is under 0.001 electrons per bohr³ or belongs to no atom.", "The remaining notes are on the crystal's structure and ground state.", "Another structure of this formula, one built by analogy with a form of Pr₂Al₃Ge, in space group Pmm2, lies 19 meV per atom below the crystal."]}, "run_times": {"this_property": ["Our DFT code, r²SCAN single point with Bader charges (6 atoms, 726 k-points): 25 s on 4 vCPUs (AMD EPYC)."]}}